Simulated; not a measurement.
{"formula": "Y3Fe7Ga2", "space_group": "R-3m", "property": "magnetic ground state among collinear orders", "method": {"name": "r²SCAN", "program": "dft", "known_error": "On metals of V to Ni other than oxides and halides in our tests, it told rightly whether a magnet has a net moment or is an antiferromagnet in 82 of 96, made strong magnets' net moments 14% too large on average, and gave moments to 13 of 22 that have no magnetic order. Its competing phases and elements may have used any of our builds. Put on one zero, their energies agreed within 0.13 meV per atom in nine of ten, but about one magnetic run in fifty ended in another state."}, "notes": ["The moments are spins alone, and a site's is that within a sphere whose radius is about 0.4 of its atom's shortest bond.", "A label such as Y1 counts that element's sites, in the structure's order.", "Moments that are too large can reverse the polarisation's sign, as they do in iron.", "r²SCAN puts the magnetic metals Cr, Fe and Co too low in energy beside many of their compounds, so one that has been made can seem unstable, most of all where that element is among its competing phases.", "In our tests r²SCAN made most magnetic metals' net moments too large, a few by over half. A weak moment can be several times too large, and even a large one may not be real."], "caution": "Some of these results are doubtful; see the notes after them.", "values": {"magnetic_order": "ferromagnetic", "kind_of_order_is_decided_in_this_method": true, "net_moment_μB_per_formula_unit": 13.64, "magnetisation_T": 0.82, "site_moments_μB": {"Y1": -0.43, "Y2": -0.48, "Fe1": 2.64, "Fe2": 2.62, "Ga": -0.13}, "spin_polarisation_at_fermi_level_percent": -31, "list_of_orders": [{"order": "parallel spins", "energy_meV_per_magnetic_atom": 0}, {"order": "spins opposed in none of the Fe1–Fe2 pairs at 2.54 Å, none of the Fe2–Fe2 pairs at 2.66 Å and all at 4.08 Å", "energy_meV_per_magnetic_atom": 16.8}, {"order": "spins opposed in half of the Fe1–Fe2 pairs at 2.54 Å, none of the Fe2–Fe2 pairs at 2.66 Å and all at 4.08 Å", "energy_meV_per_magnetic_atom": 103}, {"order": "spins opposed in all of the Fe1–Fe2 pairs at 2.54 Å, none of the Fe2–Fe2 pairs at 2.66 Å and none at 4.08 Å", "energy_meV_per_magnetic_atom": 171}]}, "structure": {"cell": {"a": 5.232, "c": 24.616}, "sites": [["Y", "3a", 0, 0, 0], ["Y", "6c", 0, 0, 0.1411], ["Fe", "3b", 0, 0, 0.5], ["Fe", "18h", 0.1695, 0.8305, 0.2505], ["Ga", "6c", 0, 0, 0.3318]], "relaxed_in": "r²SCAN", "starting_structure": "a guess, made by putting other elements into a known structure and scaling its cell"}, "ground_state": {"method": "r²SCAN", "program": "dft", "energy_above_hull_meV_per_atom": 121}, "notes_on_the_results": {"notes": ["By their coarse meshes of k-points, the list's energies can be several meV off.", "The polarisation is averaged over about 0.1 eV, and is negative since it favours the minority spin.", "The opposed moments on Y are too small to count in the order's name, and over 0.5 μB they would make it ferrimagnetic.", "This is the lowest state found from 19 collinear starts. The list's distances and energies, per Fe, are from rougher runs with fewer k-points, on the structure relaxed from parallel spins. With the two compared states relaxed and with the full k-points, the best other state lies 15.8 meV per Fe higher. The list leaves out further states, from +116 up."]}}